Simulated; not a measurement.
{"material": "amorphous Ge₈S₈₃Te₉", "nominal_atomic_percent": {"Ge": 8.0, "S": 83.0, "Te": 9.0}, "how_its_cells_were_made": "A learned potential (a NEP) cooled 6 melts of about 100 atoms (starting temperature 1200 K) at 0.7 K/ps, under 0.3 GPa, and another, PET-MAD, annealed them. VASP, in r²SCAN+rVV10 without spin, then relaxed each glass's atoms and volume at 0 K. The melts were cooled under a load, which was chosen to bring six trial glasses near their measured densities. So fast a quench leaves more disorder than a real glass has, and the composition may really crystallise or unmix.", "cell": "Number 4 of 6. One cell's values scatter about the glass's.", "atoms_in_the_cell": {"Ge": 8, "S": 83, "Te": 9}, "structure": {"method": "A learned potential's quench, last relaxed in r²SCAN+rVV10 by our DFT code.", "cubic_cell_side_angstrom": 14.059, "positions_angstrom": {"Ge": [[3.49, 11.95, 2.86], [11.36, 7.9, 0.38], [2.6, 8.65, 12.19], [7.33, 6.41, 7.22], [12.92, 9.58, 2.83], [13.72, 6.63, 1.33], [8.37, 9.5, 7.1], [3.78, 0.78, 2.31]], "S": [[7.36, 1.73, 4.31], [1.57, 7.38, 10.61], [6.2, 2.18, 7.7], [2.87, 7.23, 9.06], [2.18, 3.27, 10.36], [11.5, 9.98, 1.16], [9.23, 4.52, 1.18], [0.92, 4.8, 1.44], [0.78, 0.23, 5.14], [0.45, 2.19, 12.92], [11.63, 6.46, 2.1], [12.37, 12.8, 3.37], [1.94, 0.14, 9.08], [11.54, 12.34, 5.2], [5.45, 5.47, 12.98], [2.76, 0.79, 5.46], [7.24, 11.46, 7.01], [3.68, 6.2, 5.35], [2.81, 9.07, 8.07], [4.14, 12.93, 11.61], [8.32, 8.49, 5.06], [5.02, 1.77, 13.14], [7.08, 9.19, 1.28], [0.82, 9.49, 7.76], [12.72, 3.92, 7.68], [3.09, 11.16, 4.93], [11.38, 1.91, 1.91], [8.81, 3.7, 9.54], [8.3, 7.54, 1.09], [14.0, 3.79, 2.98], [7.78, 11.73, 11.84], [6.07, 6.61, 11.38], [10.51, 10.62, 4.71], [5.69, 5.28, 8.21], [2.09, 13.43, 1.93], [7.33, 8.21, 8.55], [5.69, 0.32, 7.42], [6.87, 11.43, 9.04], [1.83, 5.51, 4.91], [4.51, 9.52, 11.32], [12.74, 2.7, 6.04], [0.46, 6.32, 6.23], [11.86, 9.05, 4.75], [11.16, 6.0, 10.72], [13.2, 7.31, 13.31], [6.72, 7.19, 5.2], [0.44, 0.08, 12.62], [3.96, 8.68, 3.18], [8.61, 12.15, 1.25], [10.52, 9.92, 7.83], [11.02, 0.63, 9.58], [2.23, 2.13, 8.65], [13.59, 0.85, 6.62], [13.17, 13.28, 13.83], [10.78, 9.05, 9.64], [9.16, 5.56, 10.4], [9.46, 5.68, 7.08], [3.4, 5.52, 13.01], [4.65, 9.8, 4.73], [10.4, 4.05, 13.64], [8.69, 1.27, 11.87], [2.9, 7.27, 13.97], [3.96, 2.38, 0.74], [7.86, 10.63, 2.48], [13.98, 11.51, 3.22], [0.62, 8.25, 2.55], [0.4, 5.02, 7.83], [10.97, 2.05, 13.99], [9.42, 7.67, 13.39], [3.93, 10.12, 1.63], [5.31, 13.29, 2.8], [11.8, 7.23, 9.23], [7.65, 2.8, 11.0], [1.37, 10.46, 12.64], [6.09, 8.52, 12.13], [9.45, 13.96, 8.56], [3.73, 0.95, 11.8], [7.4, 3.58, 1.04], [11.93, 13.0, 10.4], [0.24, 3.13, 11.14], [0.34, 11.01, 9.08], [13.43, 1.98, 2.28], [3.25, 2.18, 4.02]], "Te": [[11.02, 12.72, 12.6], [4.04, 12.9, 9.17], [13.54, 10.18, 11.17], [4.74, 4.0, 6.41], [6.75, 12.59, 13.83], [7.58, 13.67, 10.27], [9.54, 2.18, 5.29], [9.8, 4.84, 4.86], [7.78, 1.39, 1.98]]}}, "density": {"method": "The volume that VASP's r²SCAN+rVV10 gave after the learned potential's quench.", "known_error": "It was about 4% under the measured density in 32 chalcogenide glasses and films.", "g_per_cm3": 2.62}, "thermal_conductivity": {"method": "Calculated by the harmonic theory of Allen and Feldman, in r²SCAN+rVV10 without spin, by our plane-wave PAW DFT code. That relaxed the cell's atoms again at its volume, to 0.003 eV/Å, and found its force constants by perturbation theory, at 300 eV and Γ. They were interpolated to 4×4×4 wavevectors, with the long-ranged forces of the Born charges. A mode's diffusivity sums its couplings to the others by the heat flux, and we gave that sum's delta function a Gaussian's standard deviation of 0.59 meV, which is four spacings of the lower half of the modes. The modes have Bose–Einstein statistics, and the structure is frozen at every temperature. Anharmonicity, the long free paths of sound waves, any electrons' heat and a film's interfaces are left out.", "known_error": "It usually reads low, and it failed its check on changes. For about 35 chalcogenide glasses and films at room temperature, it gave a median of about 0.75 of the measured value, and 0.6 to 1.15 for eight in ten. Most bulk selenides read about 0.7, as did Ge₂Sb₂Te₅, the best-measured film, while one laboratory's films and two Te-rich glasses mostly read high. It followed the changes among bulk Ge–Ga–Se glasses, but among like tellurides it did worse than assuming none. Other temperatures are unchecked, and many such glasses soften or crystallise below 600 K.", "at_300_k_w_per_m_k": 0.136, "along_x_y_and_z_at_300_k_w_per_m_k": [0.139, 0.154, 0.116], "by_temperature_w_per_m_k": {"100 K": 0.124, "150 K": 0.131, "200 K": 0.134, "250 K": 0.135, "300 K": 0.136, "400 K": 0.137, "500 K": 0.138, "600 K": 0.138}}, "dielectric_response": {"method": "Perturbation theory in r²SCAN+rVV10 by our DFT code, on one shifted k-point, with the ions' part from the harmonic modes at Γ. One soft mode can dominate that part in a cell.", "known_error": "These weren't checked against measurements, and defect levels in a quenched cell's gap can inflate them. In 99 chalcogenide cells the electronic constant was a median 6% above that of a method in VASP, and the static one 9%.", "electronic_dielectric_constant": 5.62, "static_dielectric_constant": 7.31, "mean_born_charges_e": {"Ge": 2.51, "S": -0.36, "Te": 1.09}}, "run_times": ["r²SCAN+rVV10 relaxation, perturbation theory with a field and Allen–Feldman sums in our DFT code (100 atoms): 581 s on 16 vCPUs (AMD EPYC)."]}